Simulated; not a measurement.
{"formula": "TiCuAs2", "space_group": "P4/nmm", "property": "Bader charges", "method": {"name": "r²SCAN, with Bader's analysis of the density", "program": "our DFT code", "known_error": "In our tests on over 100 crystals, our DFT code's and VASP's mean charges of an element differed by 0.01 e in the median, and by about 0.3 e at most, in perchlorates, where our DFT code's match a calculation with all the electrons."}, "notes": ["Sites are numbered by element in the order of the structure's list, and are given only where an element's atoms differ by 0.05 e or more.", "A Bader charge is not an oxidation state: in a salt it's usually smaller, and in an alloy it also counts how the atoms share the space.", "Our own script averages the atoms' charges, and gives any maximum of the density on a bond between two like atoms of a non-metal or metalloid to those atoms.", "Electrons between the atoms, as in an electride, count as an atom's unless the density has a maximum there."], "values": {"mean_charges_e": {"Ti": 1.46, "Cu": 0.14, "As": -0.8}, "charges_of_unlike_sites_e": {"As1": -0.57, "As2": -1.02}, "mean_basin_volumes_Å3": {"Ti": 10.6, "Cu": 12.3, "As": 19.7}}, "structure": {"origin_choice": 2, "cell": {"a": 3.684, "c": 9.18}, "sites": [["Ti", "2c", 0.25, 0.25, 0.2859], ["Cu", "2a", 0.75, 0.25, 0], ["As", "2b", 0.75, 0.25, 0.5], ["As", "2c", 0.25, 0.25, 0.8165]], "relaxed_in": "r²SCAN", "starting_structure": "a calculated one from the Alexandria database"}, "ground_state": {"method": "r²SCAN", "program": "our DFT code", "energy_above_hull_meV_per_atom": 82, "magnetic_order": "none"}, "run_times": {"this_property": ["Our DFT code, r²SCAN single point with Bader charges (8 atoms, 726 k-points): 40 s on 4 vCPUs (Intel Xeon)."]}}